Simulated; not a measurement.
{"formula": "TiFeZn4", "space_group": "F-43m", "property": "magnetocrystalline anisotropy and orbital moments", "method": {"name": "r²SCAN with spin–orbit coupling, by second variation with a local stand-in for r²SCAN's exchange–correlation kernel in the spins' response", "program": "dft", "known_error": "We haven't tested its orbital moments against measurements."}, "notes": ["Orbital moments are means over a site's atoms, within atomic spheres, in second variation, and positive where parallel to the atom's spin.", "The finest k-mesh has 432 points, with 58 empty bands and a smearing of 0.1 eV.", "The remaining notes are on the crystal's structure and ground state.", "r²SCAN puts the magnetic metals Cr, Fe and Co too low in energy beside many of their compounds, so one that has been made can seem unstable, most of all where that element is among its competing phases.", "r²SCAN can give a metal moments that are too large, or that the real one lacks, and can choose the wrong order."], "structure": {"cell": {"a": 6.945}, "sites": [["Ti", "4a", 0, 0, 0], ["Fe", "4c", 0.25, 0.25, 0.25], ["Zn", "16e", 0.6246, 0.6246, 0.6246]], "relaxed_in": "r²SCAN", "starting_structure": "a calculated one from the Alexandria database"}, "values": {"anisotropy_constant_MJ_per_m3": null, "spin_magnetisation_T": 0.07, "orbital_moments_μB": {"spins along a": {"Ti": -0.031, "Fe": 0.051}}}, "ground_state": {"method": "r²SCAN", "program": "dft", "energy_above_hull_meV_per_atom": 77, "magnetic_order": "ferrimagnetic"}, "notes_on_the_results": {"notes": ["In the calculated order, spins are opposed in all of the Fe–Ti pairs at 3.01 Å. The real crystal's pattern can be another.", "Spin–orbit coupling is added to the collinear state by second variation. In r²SCAN the spin moments within atomic spheres are Ti −1.37, Fe 2.80, Zn −0.05 μB.", "The crystal and its order are cubic, so to second order in the coupling no direction is favoured. The fourth-order constant that is left isn't calculated. In a metal it is usually some hundredths of a MJ/m³, but can be much more where an atom has a large orbital moment."]}, "run_times": {"this_property": ["r²SCAN single point with force-theorem magnetic anisotropy (6 atoms, 432 k-points, spin-polarised): 48 s on 4 vCPUs (Intel Xeon)."]}}